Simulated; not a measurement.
{"material": "amorphous Zr₈₀La₂₀ oxide", "nominal_atomic_percent": {"La": 6.9, "O": 65.52, "Zr": 27.59}, "how_its_cells_were_made": "The learned potential PET-MAD-S 1.6 cooled 6 melts of about 100 atoms (starting temperature 3600 to 4400 K) at 80 to 97 K/ps, with its pressure corrected to DFT's, to 45% of their starting temperature, and then to 300 K in a few ps. VASP, in r²SCAN+rVV10 without spin, then relaxed each glass's atoms and volume at 0 K. Springs kept the hot anions from pairing. So fast a quench leaves more disorder than a real glass has, and the composition may really crystallise or unmix.", "cell": "Number 5 of 6. One cell's values scatter about the glass's.", "atoms_in_the_cell": {"La": 6, "O": 65, "Zr": 28}, "structure": {"method": "A learned potential's quench, last relaxed in r²SCAN+rVV10 by our DFT code.", "cubic_cell_side_angstrom": 10.935, "positions_angstrom": {"La": [[5.67, 7.38, 0.65], [1.9, 10.31, 7.05], [4.07, 0.44, 10.24], [9.82, 8.96, 2.02], [4.21, 1.64, 4.17], [6.25, 7.17, 4.65]], "O": [[7.77, 5.42, 3.6], [3.14, 4.39, 7.94], [7.25, 2.83, 3.0], [4.52, 4.91, 0.85], [4.68, 6.38, 7.01], [8.33, 9.69, 8.89], [2.19, 6.81, 3.8], [10.32, 6.61, 2.67], [4.62, 3.59, 2.99], [3.25, 10.16, 1.24], [8.66, 6.7, 7.01], [0.16, 7.87, 10.64], [6.32, 7.94, 8.43], [4.15, 8.84, 10.25], [2.55, 6.87, 9.8], [7.64, 0.55, 6.7], [2.74, 10.53, 3.94], [8.13, 10.77, 2.62], [7.39, 4.52, 0.66], [5.78, 3.93, 8.23], [6.53, 10.17, 0.25], [2.49, 8.0, 7.26], [1.66, 4.79, 2.45], [6.09, 2.76, 5.74], [9.86, 10.35, 5.73], [10.15, 3.59, 2.48], [6.21, 0.68, 8.88], [10.5, 2.59, 10.89], [5.06, 1.28, 1.74], [1.93, 4.23, 10.64], [6.05, 0.11, 4.23], [5.26, 8.91, 2.65], [3.26, 7.33, 1.51], [8.94, 1.68, 4.56], [7.19, 9.03, 6.0], [4.04, 5.29, 4.83], [10.84, 2.96, 7.93], [3.99, 8.11, 4.97], [2.08, 2.16, 2.83], [9.76, 4.61, 5.14], [5.21, 6.08, 9.55], [8.04, 7.45, 1.25], [1.48, 10.06, 9.66], [10.67, 0.55, 2.38], [3.53, 2.57, 6.13], [10.63, 0.26, 8.18], [1.5, 4.74, 5.71], [8.41, 2.03, 9.09], [10.02, 5.16, 0.15], [7.91, 1.94, 0.69], [1.83, 1.38, 0.4], [8.32, 4.82, 8.77], [0.24, 7.07, 5.37], [0.28, 5.64, 8.25], [8.56, 3.09, 6.71], [1.23, 9.07, 2.08], [2.28, 1.53, 8.51], [9.85, 10.71, 10.77], [4.44, 9.8, 7.77], [10.91, 8.71, 7.52], [0.91, 1.48, 5.97], [6.73, 5.19, 6.07], [5.41, 6.4, 2.75], [8.76, 8.63, 4.14], [4.86, 2.73, 10.48]], "Zr": [[7.98, 10.56, 4.77], [1.78, 3.13, 6.99], [0.77, 5.87, 10.08], [1.72, 0.26, 2.24], [7.94, 0.33, 10.24], [5.8, 3.23, 1.42], [10.37, 9.32, 9.29], [0.62, 1.33, 9.66], [8.78, 3.6, 10.4], [0.37, 5.47, 3.97], [9.08, 1.8, 2.48], [6.92, 2.23, 7.65], [1.06, 3.2, 1.4], [6.11, 10.62, 2.2], [8.71, 5.72, 1.86], [6.75, 5.97, 8.0], [4.01, 4.43, 9.86], [9.74, 4.88, 7.17], [7.78, 3.73, 4.76], [9.94, 1.37, 6.54], [2.25, 8.55, 0.2], [4.72, 4.24, 6.43], [9.68, 8.19, 5.98], [3.24, 8.66, 3.18], [2.7, 6.66, 5.78], [3.68, 5.42, 2.74], [4.1, 7.79, 8.49], [6.54, 9.83, 7.71]]}}, "density": {"method": "The volume that VASP's r²SCAN+rVV10 gave after the learned potential's quench.", "known_error": "It was 4% from the measured density (root mean square) in 45 oxide glasses and dense films.", "g_per_cm3": 5.62}, "thermal_conductivity": {"method": "Calculated by the harmonic theory of Allen and Feldman, in r²SCAN+rVV10 without spin, by our plane-wave PAW DFT code. That relaxed the cell's atoms again at its volume, to 0.003 eV/Å, and found its force constants by perturbation theory, at 500 eV and Γ. They were interpolated to 4×4×4 wavevectors, with the long-ranged forces of the Born charges. A mode's diffusivity sums its couplings to the others by the heat flux, and we gave that sum's delta function a Gaussian's standard deviation of 1.1 meV, which is four spacings of the lower half of the modes. The modes have Bose–Einstein statistics, and the structure is frozen at every temperature. Anharmonicity, the long free paths of sound waves, any electrons' heat and a film's interfaces are left out.", "known_error": "It usually reads low, and it failed its check on films. For about 55 bulk oxide glasses at room temperature, it gave a median 0.8 of the measured value, and 0.65 to 1.1 for eight in ten. About a quarter of those were measured as diffusivities, which we multiplied by our own heat capacities. For 19 oxide and nitride films the median was 0.8 too, but that range was 0.5 to 1.6, and it predicted the changes between one laboratory's films no better than assuming none. In–Zn and In–Ga–Zn oxides read 0.45 to 0.75, and no oxide of Hf or Zr could be checked. Other temperatures are nearly unchecked, and the cold values can be much lower still, as Si₃N₄'s was at 100 K.", "at_300_k_w_per_m_k": 0.927, "along_x_y_and_z_at_300_k_w_per_m_k": [0.88, 0.945, 0.956], "by_temperature_w_per_m_k": {"100 K": 0.46, "150 K": 0.644, "200 K": 0.775, "250 K": 0.865, "300 K": 0.927, "400 K": 1.0, "500 K": 1.04, "600 K": 1.07}}, "dielectric_response": {"method": "Perturbation theory in r²SCAN+rVV10 by our DFT code, on a shifted 2×2×2 mesh, with the ions' part from the harmonic modes at Γ. One soft mode can dominate that part in a cell.", "known_error": "These weren't themselves checked against measurements. In 356 oxide cells both constants were a median 2% above those of a method in VASP, whose static constant erred by about 25% against measured oxides. That one was 1.6 to 1.8 times too high for five of nine films with much La or Zr, and only 0.4 to 0.6 of the four highest measured constants, those of Nb₂O₅, SrTa₂O₆, LaLuO₃ and a bismuth borate.", "electronic_dielectric_constant": 4.58, "static_dielectric_constant": 26.3, "mean_born_charges_e": {"La": 4.36, "O": -2.58, "Zr": 5.05}}, "run_times": ["r²SCAN+rVV10 relaxation, perturbation theory with a field and Allen–Feldman sums in our DFT code (99 atoms): 665 s on 16 vCPUs (AMD EPYC)."]}